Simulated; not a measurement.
{"formula": "Al4B6O15", "space_group": "R3", "property": "large polarons", "method": {"name": "r²SCAN, by Fröhlich's model and Feynman's solution of it, from the band masses, the Born charges and the vibrations at Γ", "program": "dft", "known_error": "In our tests on six simple semiconductors and halides, the electrons' coupling lay within 20% of the value that follows from measurements in five (listed by Devreese, arXiv:cond-mat/0004497) and was half of it in CuCl (whose measured phonon we took from memory), and holes, edges of d or f bands and compounds of Pb, Bi or Po weren't tested."}, "notes": ["Masses are in electron masses, at the polar phonons' energy from each band edge, and α is the Fröhlich coupling. The model leaves out short-range forces, which can trap a carrier whatever its α.", "Here k is in the reciprocal vectors of the cell that is given.", "The remaining notes are on the crystal's structure and ground state.", "The gap in r²SCAN is typically 20 to 30% too narrow, by our tests."], "values": {"electron_frohlich_coupling": 1.82, "electron_polaron_binding_meV": 208, "electron_polaron_mass_m_e": 0.87, "hole_frohlich_coupling": 5.4, "hole_polaron_binding_meV": null, "hole_polaron_mass_m_e": null, "mean_longitudinal_polar_phonon_meV": 112}, "structure": {"cell": {"a": 11.439, "c": 6.48}, "sites": [["Al", "3a", 0, 0, 0], ["Al", "9b", 0.0242, 0.7674, 0.0578], ["B", "9b", 0.185, 0.0421, 0.3135], ["B", "9b", 0.1968, 0.1355, 0.6579], ["O", "9b", 0.0578, 0.155, 0.1804], ["O", "9b", 0.0702, 0.6844, 0.2594], ["O", "9b", 0.1549, 0.1176, 0.8593], ["O", "9b", 0.1622, 0.0274, 0.5254], ["O", "9b", 0.1748, 0.798, 0.8999]], "relaxed_in": "r²SCAN", "starting_structure": "a calculated one from the Materials Project"}, "ground_state": {"method": "r²SCAN", "program": "dft", "energy_above_hull_meV_per_atom": 0, "magnetic_order": "none"}, "notes_on_the_results": {"notes": ["ε∞ is 2.58 and ε₀ is 5.46, and 1/ε∞ − 1/ε₀, as a mean over directions, is 0.204. The longitudinal polar modes that screen most lie between 61 and 183 meV.", "Electrons, at Γ: the conductivity mass is 0.62, and α uses ⟨√m⟩² = 0.62. Summed over the polar modes, α is 1.82, and with a mean phonon of 112 meV the length √(ħ/2mω) is 7.4 Å. The polaron is bound by 208 meV, and its mass is 0.87.", "Holes, at a point near the zone-boundary point k = (1, 0, 0): the conductivity mass is 4.5, and α uses ⟨√m⟩² = 5.4. Summed over the polar modes, α is 5.40, and with a mean phonon of 110 meV the length √(ħ/2mω) is 2.5 Å. The polaron is bound by 647 meV, and its mass is 41. With the band's anisotropy, the coupling is taken to add to the polaron's mass as α = 6.41 would in a round band. By direction and band, the masses run from about 2.3 to 10 or more, so one mass stands for them only roughly. The polaron's binding and mass count as no value, and α is rough, since the length is too short for a model that treats the crystal as a continuum."]}, "run_times": {"this_property": ["r²SCAN DFPT Γ-point phonons, permittivity and Born charges with their ground state (25 atoms, 54 k-points): 11 min on 16 vCPUs (Intel Xeon).", "r²SCAN single point with band energies, 2 runs (25 atoms, 54 k-points): 9 s (bands at 77 k-points) and 15 s (bands at 134 k-points) on 16 vCPUs (AMD EPYC).", "r²SCAN single point with band energies (25 atoms, 54 k-points, bands at 1 k-point): 7 s on 4 vCPUs (AMD EPYC).", "Together these used 3.1 vCPU-hours."]}}